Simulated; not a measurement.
{"formula": "CdZnAsI", "space_group": "R3m", "property": "relaxed structure and formation energy", "method": {"name": "r²SCAN+rVV10", "program": "dft", "known_error": "On layered crystals in our tests, it missed measured formation enthalpies by 0.08 eV per atom and volumes by 1.9% on average. Its competing phases and elements may have used any of our builds. Put on one zero, their energies agreed within 0.13 meV per atom in nine of ten, but about one magnetic run in fifty ended in another state."}, "notes": ["A learned potential took the relaxation's first steps, and DFT finished it. No distortion of lower symmetry was looked for, except any that an order of spins or orbitals brings, so the crystal may be unstable against one.", "The values with spin–orbit coupling rest on a further run, with no atom moved. All the others leave it out.", "The hull is built from a list of measured and predicted phases of these elements, in the same method. Most of those were relaxed by a learned potential and then loosely by DFT, which in a few left the potential's cell as it was.", "Our list of phases has no other structure of this formula, so none was compared."], "caution": "Some of these results are doubtful; see the notes after them.", "values": {"formation_energy_eV_per_atom": -0.335, "energy_above_hull_meV_per_atom": 49, "cohesive_energy_eV_per_atom": 2.22, "band_gap_eV": 0.66, "gap_is_direct": true, "least_direct_gap_eV": 0.66, "density_g_per_cm3": 5.47, "volume_Å3_per_atom": 28.82, "magnetic_order": "none", "formation_energy_with_spin_orbit_eV_per_atom": -0.329, "band_gap_with_spin_orbit_eV": 0.57, "least_direct_gap_with_spin_orbit_eV": 0.57, "dimensions_of_bonding": 2, "is_polar": true, "nearest_neighbours_Å": {"Zn–As": 2.42, "Cd–As": 2.54, "Cd–I": 2.95}, "neighbours": {"Cd": "1 As at 2.54 Å and 3 I at 2.95 Å [CdAsI₃, with angles of 91 and 125°]", "Zn": "3 As at 2.42 Å [ZnAs₃ trigonal plane]", "As": "3 Zn at 2.42 Å and 1 Cd at 2.54 Å", "I": "3 Cd at 2.95 Å"}, "shortest_distances_of_other_pairs_Å": {"Cd–Zn": 3.52}, "lowest_mixture_of_other_formulas": [{"formula": "Zn3As2", "space_group": "I4_1/acd", "share_of_atoms": 0.417, "formation_energy_eV_per_atom": -0.199, "structure_is_from": "the Materials Project"}, {"formula": "Cd4As2I3", "space_group": "Pa-3", "share_of_atoms": 0.375, "formation_energy_eV_per_atom": -0.448, "structure_is_from": "the Materials Project"}, {"formula": "CdI2", "space_group": "P6_3mc", "share_of_atoms": 0.188, "formation_energy_eV_per_atom": -0.71, "structure_is_from": "the Materials Project"}, {"formula": "Cd", "share_of_atoms": 0.021}], "energy_above_that_mixture_meV_per_atom": 49}, "structure": {"cell": {"a": 4.199, "c": 22.648}, "sites": [["Cd", "3a", 0, 0, 0], ["Zn", "3a", 0, 0, 0.2205], ["As", "3a", 0, 0, 0.8878], ["I", "3a", 0, 0, 0.4074]], "relaxed_in": "r²SCAN+rVV10", "before_relaxation": {"source": "a calculated one from the Alexandria database", "space_group": "Cm", "cell": {"a": 7.407, "b": 4.276, "c": 8.903, "beta": 107.03}, "sites": [["Cd", "2a", 0, 0, 0], ["Zn", "2a", 0.4393, 0, 0.3039], ["As", "2a", 0.1056, 0, 0.3029], ["I", "2a", 0.2631, 0, 0.8013]]}}, "notes_on_the_results": {"notes": ["With a gap as narrow as this crystal's, r²SCAN+rVV10 can put the wrong valley lowest, as it does in Ge.", "The crystal's relaxation moved far from the starting structure.", "The crystal's relaxation began in space group Cm with 4 atoms in the primitive cell, and ended within 0.03 Å of the higher symmetry of space group R3m.", "Through its 1 As and 3 I, Cd shares corners with 6 Cd (Cd–I–Cd 91°) and 3 Zn. Through its 3 As, Zn shares corners with 3 Cd and 6 Zn (Zn–As–Zn 120°).", "The strongest bonds, judged by their lengths, form layers, and the shortest contact between those is Zn–I at 4.11 Å.", "The formation energy is relative to hcp Cd, hcp Zn, grey As and solid I₂.", "No moments survive from a start with parallel spins.", "The band gap is direct, at Γ.", "At its size, the gap in r²SCAN+rVV10 is typically 20 to 40% too narrow, by our tests, and can be under half the real one."]}, "run_times": {"relaxation_and_ground_state": ["The learned potential PET-MAD, first guess at the structure, which DFT may not use (4 atoms): 10 s on 4 vCPUs (Intel Xeon).", "r²SCAN+rVV10 single point, 3 runs (4 atoms): from 8 s (108 k-points) to 20 s (400 k-points) on 4 vCPUs (Intel Xeon), summing to 42 s.", "r²SCAN+rVV10 relaxation, 2 runs (4 atoms): 22 s (160 k-points, 4 steps) and 59 s (144 k-points, 10 steps) on 4 vCPUs (Intel Xeon).", "r²SCAN+rVV10 relaxation (4 atoms, 324 k-points, 4 steps): 8 s on 16 vCPUs (AMD EPYC).", "r²SCAN+rVV10 single point with band energies (4 atoms, 200 k-points, bands at 308 k-points): 9 s on 16 vCPUs (AMD EPYC).", "r²SCAN+rVV10 single point with band energies (4 atoms, 200 k-points, bands at 5 k-points): 12 s on 4 vCPUs (Intel Xeon).", "r²SCAN+rVV10+SOC single point with band energies (4 atoms, 108 k-points, bands at 10 k-points): 20 s on 4 vCPUs (Intel Xeon).", "Together these used 16 vCPU-minutes."]}}